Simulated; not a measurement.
{"formula": "Ba2InSbSe5", "space_group": "Cmc2_1", "property": "a U for most anions' p and metals' d shells, and the gap", "method": {"name": "ACBN0, starting from the crystal as relaxed in r²SCAN+rVV10", "program": "Octopus 16.4; Quantum ESPRESSO 7.5", "run_in": "PBEsol+U by ACBN0", "as_run": ["Octopus calculated a U, less its J, for each shell below, from its own orbitals and occupations by ACBN0, self-consistently in PBEsol, without spin or spin–orbit coupling and with no atom moved."], "by_quantity": ["band gap: PBEsol with ACBN0's U's"], "in_general": "ACBN0 gives most anions' p shells and most metals' filled or filling d shells a U, from their Hartree–Fock energy, self-consistently in PBEsol without spin–orbit coupling. Its orbitals aren't orthogonalised, which can change gaps by 1 eV. A magnet starts from its ground state's order, and its orbitals' states aren't searched. On 67 crystals, four magnetic, our tests missed measured gaps by 0.5 eV on average, and by up to 2.4. Octopus calculates the U's and the bands, and Quantum ESPRESSO checks the gap with the same U's. Our own scripts read the gaps from them."}, "notes": ["Octopus calculated a U, less its J, for each shell below, from its own orbitals and occupations by ACBN0, self-consistently in PBEsol, without spin or spin–orbit coupling and with no atom moved.", "The band edges were sought on the k-mesh, and at the ground state's own edges and nearest valleys."], "values": {"band_gap_by_ACBN0_in_eV": 1.3, "mean_U_of_the_most_electronegative_anion's_p_shell_by_ACBN0_in_eV": 3.9}, "structure": {"cell": {"a": 4.304, "b": 19.022, "c": 13.157}, "sites": [["Ba", "4a", 0, 0.1134, 0], ["Ba", "4a", 0, 0.1297, 0.3788], ["In", "4a", 0, 0.4393, 0.2418], ["Sb", "4a", 0, 0.218, 0.6658], ["Se", "4a", 0, 0.0439, 0.6306], ["Se", "4a", 0, 0.2836, 0.0252], ["Se", "4a", 0, 0.3104, 0.3213], ["Se", "4a", 0, 0.3545, 0.687], ["Se", "4a", 0, 0.4963, 0.9121]], "relaxed_in": "r²SCAN+rVV10", "starting_structure": "a measured one from the Crystallography Open Database"}, "notes_on_the_results": {"notes": ["Hubbard U: In 4d 16.01, Sb 4d 18.28, Se1 4p 4.35, Se2 4p 3.57, Se3 4p 3.94, Se4 4p 3.71 and Se5 4p 3.96 eV. No other shell gets one. A state counts towards a U by its share on that shell, so the U is smaller, often by half, where the shell's band mixes with another.", "Band gap: those U's give 1.30 eV (Quantum ESPRESSO, which checks it, gives 1.31 eV). It is indirect, and the least direct one is 1.83 eV. In plain PBEsol, on the same structure, the gap is 0.75 eV."]}, "run_times": {"this_calculation": ["Octopus, PBEsol ACBN0 self-consistent DFT+U ground state with a second run without U (18 atoms, 16 k-points, 26×58×78 real-space grid): 48 min on 32 vCPUs (Intel Xeon)."]}}